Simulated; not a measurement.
{"reaction": "GeMe3(NHMe) → GeMe3 + NHMe", "what": "Loss of NHMe from trimethyl(methylamino)germane as a radical, in the gas", "ligands": {"Me": "methyl", "NHMe": "methylamido"}, "about": "Each species is calculated as one uncharged molecule in vacuum, in its lowest form found, whatever its form in a real solid, liquid or vapour. Molecules are chosen to fill series, and some have never been made.", "series": ["Loss of NHMe from MMe3(NHMe) as a radical, in the gas", "Loss of X from GeMe3X as a radical, in the gas", "Loss of NHMe from Ge(NHMe)Z3 as a radical, in the gas"], "method": {"program": "The DFT code, in Gaussian basis sets, with all electrons and scalar relativity (X2C).", "structures": "Shapes, conformers and spins were searched with the learned potential OrbMol-v2. The lowest few of each spin were then relaxed in PBE0-D3(BJ), which also gave the harmonic vibrations. That used x2c-TZVPPall on C and H, and the energies' basis on other atoms.", "energies": "Single points on those structures, each with a search for lower electronic states, in x2c-TZVPPall (quadruple zeta from K on) with added diffuse functions, and with no counterpoise correction. Open shells are unrestricted, and so is a singlet where that lowers it. Each species has the spin that is lowest in ωB97M-V, which is the main method. ωB97M(2) is a double hybrid.", "CCSD(T)": "On restricted Hartree–Fock orbitals, in x2c-TZVPPall, plus MP2's change on going to x2c-QZVPPall with added diffuse functions. Hf to Hg instead have cc-pwCVTZ-PP and cc-pwCVQZ-PP, with core potentials. The valence is correlated, with any shells just under it, and the rest is frozen. It isn't extrapolated to a complete basis.", "thermal_terms": "An ideal gas at 1 bar, of rigid rotors with PBE0-D3(BJ)'s unscaled harmonic vibrations. The entropy of modes under about 100 cm⁻¹ is damped by Grimme's formula. Only one conformer counts, so entropies and free energies of floppy molecules are rough. All the methods share these terms, and the spin–orbit shift.", "charges_and_bond_orders": "Intrinsic charges and spin populations come from the DFT code's own form of intrinsic atomic orbitals, and bond orders are Wiberg–Mayer indices in similar orbitals.", "spin_orbit_coupling": "Only degenerate radicals' first-order lowering is counted, from their PBE0 orbitals, or for a free atom from the DFT code's built-in PBE atom."}, "check_against_measurements": "This reaction counts as unchecked, as the check had too few cases like it. On 36 measured main-group bond enthalpies (nearly all to H, halogens or alkyls, and none of them to Ga or In), ωB97M-V is off by a mean of 10 kJ/mol (3.1%), and passes the marks that were set beforehand.", "check_of_the_search": "Of 139 random reactions that were searched again, with 2.5 times the effort and other random starts, 0 of 263 species and 2 of 32 saddles came out over 4 kJ/mol lower. The largest fall in a barrier was 41 kJ/mol (13%). The reaction enthalpies moved by a mean of 0.1 kJ/mol (0.04%). That leaves out 1 whose repeat hadn't ended.", "products_less_reactants": {"enthalpy_at_298_K_kJ_per_mol": {"ωB97M-V": 338.7, "PBE0-D3(BJ)": 326.0, "r²SCAN-D4": 313.3, "ωB97M(2)": 348.6, "CCSD(T)": 346.8}, "agreement": "The 5 values agree on its sign. They span 35 kJ/mol, or 10% of ωB97M-V's.", "its_parts_kJ_per_mol": {"ωB97M-V electronic energy": 352.7, "spin–orbit shift": 0.0, "PBE0-D3(BJ) zero-point energy": -16.6, "heating to 298 K": 2.6}, "PBE0-D3(BJ)_entropy_at_298_K_J_per_mol_K": 170, "ωB97M-V_Gibbs_energy_at_1_bar_kJ_per_mol": {"298 K": 288, "500 K": 253, "700 K": 218}, "D3(BJ)_dispersion's_part_of_PBE0's_value_kJ_per_mol": 11.0}, "the_broken_bond_in_PBE0-D3(BJ)": {"ligand": "NHMe", "distances_Å": {"Ge–N": 1.847}, "bond_order": 0.86, "relaxed_force_constant_N_per_m": 307, "ligand's_intrinsic_charge_e": -0.35, "ligand's_Bader_charge_e": -0.56, "electronic_energy_to_part_the_unrelaxed_fragments_kJ_per_mol": 344, "their_relaxation_afterwards_kJ_per_mol": {"the rest": -1, "the ligand": -4}}, "ceilings_on_the_rate": {"method": "A rough ceiling, as no path was searched: the equilibrium constant, times the rate at which the two products would rejoin if every collision of hard spheres 5 Å across did so, and at most kT/h. A barrier to rejoining, a change of spin or the need to line up makes the real rate lower, perhaps by powers of ten. It's the forward rate alone, in the high-pressure limit, so a small molecule at a reactor's pressure can be far slower, and a surface far faster. The rates aren't checked against measurements, and an error of 10 kJ/mol changes one 8-fold at 300 °C. The methods share their entropies, whose error can be tenfold too, and isn't in the spread.", "200 °C": {"log10_of_the_rate_per_s": {"ωB97M-V": -18.5, "PBE0-D3(BJ)": -17.1, "r²SCAN-D4": -15.7, "ωB97M(2)": -19.6, "CCSD(T)": -19.4}, "spread_across_methods_in_powers_of_ten": 3.9, "in_ωB97M-V": {"set_by": "the products' parting", "ΔH_kJ_per_mol": 338, "log10_of_the_prefactor_of_exp(−ΔH/RT)_per_s": 18.7}}, "300 °C": {"log10_of_the_rate_per_s": {"ωB97M-V": -12.0, "PBE0-D3(BJ)": -10.9, "r²SCAN-D4": -9.7, "ωB97M(2)": -12.9, "CCSD(T)": -12.8}, "spread_across_methods_in_powers_of_ten": 3.2, "in_ωB97M-V": {"set_by": "the products' parting", "ΔH_kJ_per_mol": 337, "log10_of_the_prefactor_of_exp(−ΔH/RT)_per_s": 18.7}}, "400 °C": {"log10_of_the_rate_per_s": {"ωB97M-V": -7.5, "PBE0-D3(BJ)": -6.5, "r²SCAN-D4": -5.5, "ωB97M(2)": -8.2, "CCSD(T)": -8.1}, "spread_across_methods_in_powers_of_ten": 2.7, "in_ωB97M-V": {"set_by": "the products' parting", "ΔH_kJ_per_mol": 336, "log10_of_the_prefactor_of_exp(−ΔH/RT)_per_s": 18.6}}}, "species": [{"species": "GeMe3(NHMe)", "name": "trimethyl(methylamino)germane", "formula": "C4H13GeN", "spin": "singlet", "starts_relaxed": {"by the learned potential": 24, "by DFT, until clearly higher": 1}, "in_PBE0-D3(BJ)": {"bonds_to_the_centre": [{"ligand": "Me", "count": 1, "distances_Å": {"Ge–C": 1.956}, "bond_order": 0.86, "relaxed_force_constant_N_per_m": 248, "ligand's_intrinsic_charge_e": -0.27}, {"ligand": "Me", "count": 2, "distances_Å": {"Ge–C": 1.944}, "bond_order": 0.91, "relaxed_force_constant_N_per_m": 264, "ligand's_intrinsic_charge_e": -0.25}, {"ligand": "NHMe", "count": 1, "distances_Å": {"Ge–N": 1.847}, "bond_order": 0.86, "relaxed_force_constant_N_per_m": 307, "ligand's_intrinsic_charge_e": -0.35}], "angles_degrees": {"C–Ge–C": [110, 111, 112], "C–Ge–N": [106, 107, 112]}, "centre's_charge_e": {"intrinsic": 1.12, "Bader": 1.76}, "dipole_moment_D": 0.79, "highest_filled_level_eV": -6.24, "orbital_gap_eV": 5.96, "zero_point_energy_kJ_per_mol": 430.2, "entropy_at_298_K_J_per_mol_K": 430, "strongest_harmonic_infrared_bands_[cm⁻¹,km/mol]": [[526, 86], [836, 137], [1128, 81], [2973, 92], [3056, 67]], "atoms_Å": "Ge 0.000 0.000 0.000; C 0.082 0.337 -1.925; H -0.920 0.496 -2.327; H 0.533 -0.511 -2.443; H 0.679 1.226 -2.132; C -0.939 -1.662 0.369; H -0.963 -1.847 1.443; H -1.964 -1.610 0.000; H -0.443 -2.501 -0.120; C -0.830 1.516 0.893; H -0.855 1.346 1.969; H -1.851 1.654 0.534; H -0.274 2.434 0.698; C 2.671 0.834 0.503; N 1.682 -0.199 0.737; H 2.259 1.807 0.781; H 3.550 0.675 1.133; H 3.019 0.913 -0.538; H 2.066 -1.119 0.577"}}, {"species": "GeMe3", "name": "trimethylgermanium", "formula": "C3H9Ge", "spin": "doublet", "⟨S²⟩_in_ωB97M-V": 0.751, "starts_relaxed": {"by the learned potential": 16, "by DFT, until clearly higher": 1}, "in_PBE0-D3(BJ)": {"bonds_to_the_centre": [{"ligand": "Me", "count": 3, "distances_Å": {"Ge–C": 1.962}, "bond_order": 0.94, "relaxed_force_constant_N_per_m": 238, "ligand's_intrinsic_charge_e": -0.24}], "angles_degrees": {"C–Ge–C": [110]}, "centre's_charge_e": {"intrinsic": 0.71, "Bader": 1.12}, "centre's_intrinsic_spin_population": 0.85, "dipole_moment_D": 0.63, "highest_filled_level_eV": -5.24, "orbital_gap_eV": 3.33, "zero_point_energy_kJ_per_mol": 285.1, "entropy_at_298_K_J_per_mol_K": 354, "strongest_harmonic_infrared_bands_[cm⁻¹,km/mol]": [[592, 64], [840, 120], [3043, 33], [3132, 24], [3158, 20]], "atoms_Å": "Ge 0.000 0.000 0.000; C 1.305 0.403 -1.408; H 0.815 0.469 -2.379; H 1.784 1.363 -1.193; H 2.074 -0.368 -1.454; C -1.364 1.409 0.058; H -0.885 2.368 0.274; H -2.096 1.201 0.838; H -1.881 1.484 -0.898; C 0.912 -0.106 1.733; H 1.391 0.853 1.950; H 1.676 -0.882 1.718; H 0.201 -0.328 2.529"}}, {"species": "NHMe", "name": "methylaminyl radical", "formula": "CH4N", "smiles": "C[NH]", "spin": "doublet", "⟨S²⟩_in_ωB97M-V": 0.754}], "run_times": ["search over shapes, conformers and spins, with the learned potential OrbMol-v2, 3 runs (6 to 19 atoms): 15 to 98 s each on 4 vCPUs (AMD EPYC).", "PBE0-D3(BJ) relaxations and vibrations, in the DFT code (19 atoms): 117 s on 8 vCPUs (AMD EPYC).", "single points in four functionals, with PBE0's charges and bond orders, in the DFT code (19 atoms): 132 s on 8 vCPUs (AMD EPYC).", "PBE0-D3(BJ) relaxations and vibrations, in the DFT code, 2 runs (6 to 13 atoms): 23 to 67 s each on 4 vCPUs (AMD EPYC).", "single points in four functionals, with PBE0's charges and bond orders, in the DFT code, 2 runs (6 to 13 atoms): 20 to 63 s each on 4 vCPUs (AMD EPYC).", "CCSD(T) in a triple-zeta basis, and MP2 in a quadruple-zeta one, in the DFT code, 2 runs (13 to 19 atoms): 96 to 245 s each on 16 vCPUs (AMD EPYC).", "CCSD(T) in a triple-zeta basis, and MP2 in a quadruple-zeta one, in the DFT code (6 atoms): 11 s on 4 vCPUs (AMD EPYC).", "PBE0-D3(BJ) single points of the two unrelaxed fragments, in the DFT code (13 atoms): 10 s on 4 vCPUs (AMD EPYC)."]}